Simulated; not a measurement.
{"formula": "Ag5F2", "space_group": "C2/m", "property": "Bader charges", "method": {"name": "r²SCAN, with Bader's analysis of the density", "program": "our DFT code", "known_error": "In our tests on over 100 crystals, our DFT code's and VASP's mean charges of an element differed by 0.01 e in the median, and by about 0.3 e at most, in perchlorates, where our DFT code's match a calculation with all the electrons."}, "notes": ["Sites are numbered by element in the order of the structure's list, and are given only where an element's atoms differ by 0.05 e or more.", "A Bader charge is not an oxidation state: in a salt it's usually smaller, and in an alloy it also counts how the atoms share the space.", "Our own script averages the atoms' charges, and gives any maximum of the density on a bond between two like atoms of a non-metal or metalloid to those atoms.", "Electrons between the atoms, as in an electride, count as an atom's unless the density has a maximum there."], "values": {"mean_charges_e": {"Ag": 0.29, "F": -0.72}, "charges_of_unlike_sites_e": {"Ag1": 0.05, "Ag2": 0.24, "Ag3": 0.46}, "mean_basin_volumes_Å3": {"Ag": 17.2, "F": 11.8}}, "structure": {"cell": {"a": 9.884, "b": 2.94, "c": 8.477, "beta": 117.27}, "sites": [["Ag", "2a", 0, 0, 0], ["Ag", "4i", 0.2078, 0, 0.8454], ["Ag", "4i", 0.4294, 0, 0.6828], ["F", "4i", 0.1576, 0, 0.5594]], "relaxed_in": "r²SCAN", "starting_structure": "a calculated one from the Alexandria database"}, "ground_state": {"method": "r²SCAN", "program": "our DFT code", "energy_above_hull_meV_per_atom": 51, "magnetic_order": "none"}, "run_times": {"this_property": ["Our DFT code, r²SCAN single point with Bader charges (7 atoms, 800 k-points): 32 s on 4 vCPUs (AMD EPYC)."]}}